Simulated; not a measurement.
{"defect": "a dangling bond on In, backed by two P and one O", "passivant": "OH", "place": "0.4 Å into the InP from interface 1, the upper cation-terminated (001) face of InP under Al₂O₃", "stack": "Al₂O₃ on In-terminated InP(001)", "series": ["one dangling bond's passivants (at H114, a dangling bond on In, backed by two P and one O) in a stack of Al₂O₃ on In-terminated InP(001), by the passivant", "OH on the dangling bonds in a stack of Al₂O₃ on In-terminated InP(001)"], "model": "The clean cell has 262 atoms and is 11.8 × 11.8 Å in the plane. It repeats 19 Å of InP and 13 Å of amorphous Al₂O₃, with no vacuum. The cell is a periodic stack of 19 Å of InP(001), at its own r²SCAN lattice in the plane, and 13 Å of amorphous Al₂O₃, of about 3.2 g/cm³. The channel's two faces have 34 In–O and 2 In–H bonds. The film has just enough oxygen to close every shell. The learned potentials NEP89 and PET-MAD melted the film and cooled it over about 140 ps, with restraints that kept the faces' chosen bonds, the layers and a small dipole, and kept it from crystallising. It was chosen from several such quenches for a clean gap and a weak field in the channel, in r²SCAN, as Al₂O₃ on cation-terminated In₀.₅Ga₀.₅As(001), whose elements were then changed. r²SCAN made and undid 12 defects in it, to let it settle, and relaxed its atoms and its period. A real interface has many local structures, and this is only one model. The disorder of so small a cell leaves a built-in field of about 0.5 V/nm in the film, in HSE06, which shifts its levels with depth.", "method": "Plane-wave PAW DFT in our DFT code, with waves that fade out about a cutoff of 510 eV and end at 561, the one k-point (¼, ¼, ¼) and 0.01 eV of Gaussian smearing. The meta-GGA r²SCAN and the screened hybrid HSE06 each relaxed all the atoms, at a fixed lattice. The learned potential PET-MAD, which knows no charge, relaxed 9 starts of the bare defect and 54 with the passivant, and proposed their forms. Rough neutral single points, and then the relaxed states' orbitals, suggested which charges could be stable with the Fermi level between about -1.6 and 2.9 eV on HSE06's scale below. No charge past ±4 was tried, nor past ±2 in a cell that differs from the clean one only by an O atom or an added H. r²SCAN relaxed the likeliest forms, and any that were built by rule, with the charge +1, 0 or −1 when bare and 0 with the passivant. In each charge that the passivated one held, it also relaxed any new form among the lowest two that another learned potential found from those forms and 32 or more distortions. For the passivated defect that search had two rounds, whose starts and forms are counted together, repeats included. The second had more and other distortions, and handed up to twice as many forms to r²SCAN. HSE06 relaxed the lowest of them, and further starts. Each charge's lowest state was then solved again with a free spin and a search for lower electronic states. A charge counts only if it stays at the defect, and its periodic images are removed by this study's own solution of Komsa and Pasquarello's model for layered dielectrics. The single points are only of the charges that HSE06 holds. So small a cell can't show a shallow level. A layer's band edges are calculated apart, in the same functional on a k-mesh, and lined up by the potential at its inner atoms. They are the bulk material's, and lack a thin layer's confinement, though a monolayer's are those of the lone sheet. A crystal's have r²SCAN's shift from spin–orbit coupling, which nothing else has, and a glass's lie in the tails of its bands. No energy has vibrations or temperature.", "known_errors": "Against 10 measured activation energies of H₂'s reaction with dangling bonds and of the H's loss, with zero-point terms, HSE06 was 0.35 eV off on average (16% of their size). That missed our marks, but beat predicting no change between like cases. The others' mean misses were: HISS 0.36 eV (17%), r²SCAN 0.39 eV (18%). At the Si and Ge of a channel, its barriers counted from H₂ in the gas were on average 0.33 eV too low (21%), and its energies to free an H atom 0.48 eV too high (18%). Some of the measured barriers count from H₂ dissolved in the oxide, which could move that first error by 0.1 eV (6%) either way. Those are all in Si, SiGe, SiC or SiO₂, and no other material's, passivant's or step's energy was checked. r²SCAN's anharmonic X–H stretches were on average 2.6% from 12 measured ones, some of them on free surfaces. That failed our check, as it did no better between like cases than predicting no change. Against 10 measured levels of dangling bonds at Si and SiC under SiO₂, HSE06 was 0.58 eV off on average (28% of the gap). That failed our check, as it did no better between like cases than predicting no change. On Si its +1/0 levels were on average 0.31 eV too low (28%), and its 0/−1 levels 0.13 eV too high (12%). On SiC those of a C adatom over a second-layer C, which may not be the measured centre, were 2.01 eV too high (62%). Against 46 measured levels of main-group defects in bulk crystals, placed in the middle of such stacks' channels, HSE06 gave a value for 43, and was 0.13 eV off on average (7% of the gap). That missed our marks, but beat predicting no change between like cases. Against 24 measured levels of transition metals placed likewise, HSE06 was 0.18 eV off on average (13% of the gap). That passed our check. Against 9 measured levels in insulators, which are less surely assigned, HSE06 gave a value for 7, and was 0.54 eV off on average (8% of the insulator's calculated gap), mostly too low. That missed our marks, but beat predicting no change between like cases. Against 36 measured valence offsets at insulators, HSE06 was 0.73 eV off on average (36% of their size), mostly too low. That missed our marks, but beat predicting no change between like cases. HSE06's isotropic hyperfine couplings were a median of 22% from 9 measured ones. That missed our marks, but beat predicting no change between like cases. This stack's HSE06 barrier for electrons from the valence edge of InP into amorphous Al₂O₃, as a mean over its interfaces, is 0.16 eV (4%) over the median of 2 laboratories' measurements, which span 0.6 eV. A 4×4 k-mesh moved r²SCAN's formation energies of seven defects by up to 0.03 eV (about 1%) in a stack on Si that is 12 Å wide, and a Si vacancy's by 0.18 eV (about 5%) in one of 11 Å. The search for forms had one round unless the method says two, and it can miss a lower one, above all in a glass. After one round, a harder search put some charge over 0.1 eV lower in r²SCAN in 18 of 70 random defects, by 0.55 eV on average (19% of those formation energies) and up to 1.3. After two, a third round did so in 8 of 50 others, by 0.47 eV on average (23% of those formation energies) and up to 1.0. A state with fewer than two unpaired electrons had our DFT code's light search for lower electronic states, and its standard one lowered none of 180 such states. In 139 defects, VASP's r²SCAN levels on the same structures differed by 0.02 eV on average (0.8% of the first layer's HSE06 gap). In 73 cases drawn at random, a wider search from another seed found a passivated form over 0.1 eV lower in r²SCAN for 21, by up to 3.44 eV (74% of its binding energy). In 69 cases, VASP's r²SCAN binding energy on the same structures differed by 0.03 eV on average (0.5%).", "notes": ["The stack was built round an H atom at this site, so a larger passivant may have less room than one that was there as the insulator grew.", "In each charge the search preferred forms in which the passivant stays as a cap on that atom. One with other bonds can be lower.", "In HSE06 the passivant isn't only a cap, as it also bonds to other atoms: in charge 0, In99. Such a charge's energies aren't those of one bond.", "Bare: In HSE06's charge +1 the stack has rebonded well beyond the defect, and an atom over 5 Å away has moved by over 1 Å. Its energy and levels include that rearrangement.", "Bare: At a level outside the gap of InP, one of the two charges would in time give its carrier to those bands. It stays at the defect here, since this thin cell's gap is wider or its own atoms hold it.", "With the passivant: No other charge was run, as no form had an orbital at the defect that could take one in that range. This cell can't show a shallow level."], "conventions": "Edges, levels and orbitals count from each functional's own valence edge of InP, where that layer comes nearest to the bare defect. A built-in field makes that edge vary with depth, which moves any energy that changes the charge. A binding energy is what it takes to remove the passivant, and a reaction energy is negative where passivation gives energy off. An energy at an edge or at mid-gap has the Fermi level there in InP, and each defect in its lowest held charge. Atoms keep their numbers in the clean stack, added ones follow those, and z runs across the layers. Each near atom is at its periodic image nearest the defect, so a bond may cross the cell's edge. An IAO charge is an atom's charge in our DFT code's intrinsic atomic orbitals.", "band_edges_eV": {"HSE06": {"InP": {"valence": 0.0, "conduction": 1.32}, "amorphous Al₂O₃": {"valence": -1.72, "conduction": 3.72}}, "HISS": {"InP": {"valence": 0.0, "conduction": 1.7}, "amorphous Al₂O₃": {"valence": -2.18, "conduction": 4.32}}, "TASK": {"InP": {"valence": 0.0, "conduction": 1.78}, "amorphous Al₂O₃": {"valence": -1.25, "conduction": 4.87}}, "r²SCAN": {"InP": {"valence": 0.0, "conduction": 1.0}, "amorphous Al₂O₃": {"valence": -1.15, "conduction": 3.22}}, "G₀W₀ from HSE06, in the bulk crystal, on HSE06's scale, with no like correction to the defect's levels": {"known_error": "G₀W₀'s edges aren't shown to be better than the hybrids'. It has no vertex terms or vibrations, its gap of Si is 1.41 eV, or 26% over the 1.12 measured at room temperature, and a start from r²SCAN made seven crystals' gaps 6 to 15% narrower.", "InP": {"valence": -0.57, "conduction": 0.9}}}, "binding_energy_eV": {"against a free OH radical": {"with both in charge 0": {"HSE06": 3.97, "HISS": 4.04, "r²SCAN": 4.15}, "at the valence edge": {"HSE06": 2.65, "HISS": 2.55, "r²SCAN": 3.17}, "at mid-gap": {"HSE06": 3.31, "HISS": 3.4, "r²SCAN": 3.67}, "at the conduction edge": {"HSE06": 3.97, "HISS": 4.04, "r²SCAN": 4.15}}}, "reaction_energy_at_mid-gap_eV": {"exchanging atoms with O₂ molecules and H₂ molecules": {"HSE06": -2.92, "HISS": -3.17, "r²SCAN": -3.22}}, "effect on the gap of InP": {"bare, it has a deep level in the gap; with the passivant, it is neutral across the gap": ["HSE06", "HISS", "r²SCAN"]}, "lowest_held_charges_as_the_Fermi_level_rises_through_that_gap": {"bare": {"HSE06": ["+1", "0"], "HISS": ["+1", "0"], "TASK": ["+1", "0", "−1"], "r²SCAN": ["+1", "0"]}, "passivated": {"HSE06": ["0"], "HISS": ["0"], "r²SCAN": ["0"]}}, "charge_transition_levels_eV": {"bare": {"0/−1": {"HSE06": 1.44, "HISS": 1.72, "TASK": 1.39, "r²SCAN": 1.17}}, "passivated": "No deep level was found."}, "agreement_of_the_functionals": {"spread_of_the_binding_energy_at_mid-gap": "0.36 eV, or 11% of HSE06's binding energy", "all_give_the_reaction_with_the_elements_one_sign": true, "all_give_one_effect_on_the_gap": true}, "bare_at_mid-gap_in_HSE06": [{"charge": "+1", "net_spin_moment_mu_B": 0, "atoms": [{"atom": "In102", "bonds_angstrom": {"O108": 2.072, "P94": 2.462, "P93": 2.551}, "bond_angles_degrees": [110.5, 121.4, 124.2], "iao_charge": 0.74, "iao_charge_in_the_clean_stack": 0.58}, {"atom": "P94", "bonds_angstrom": {"In102": 2.462, "In81": 2.561, "In86": 2.586}, "bond_angles_degrees": [90.2, 100.1, 109.5], "iao_charge": -0.36, "iao_charge_in_the_clean_stack": -0.35}, {"atom": "In97", "bonds_angstrom": {"O109": 2.044, "O107": 2.089, "O112": 2.211, "P91": 2.562}, "bond_angles_degrees": [81.3, 96.4, 103.8, 114.3, 116.6, 141.4], "iao_charge": 1.03, "iao_charge_in_the_clean_stack": 0.86}, {"atom": "In99", "bonds_angstrom": {"O105": 2.066, "O111": 2.146, "P89": 2.468, "P96": 2.773}, "bond_angles_degrees": [81.9, 103.3, 106.0, 113.2, 118.3, 134.4], "iao_charge": 0.9, "iao_charge_in_the_clean_stack": 1.0}, {"atom": "O184", "bonds_angstrom": {"Al202": 1.724, "Al143": 1.806, "Al207": 1.85}, "bond_angles_degrees": [88.0, 131.8, 132.0], "iao_charge": -0.91, "iao_charge_in_the_clean_stack": -0.9}, {"atom": "O112", "bonds_angstrom": {"Al180": 1.783, "In100": 2.121, "In97": 2.211}, "bond_angles_degrees": [105.9, 120.6, 126.3], "iao_charge": -0.86, "iao_charge_in_the_clean_stack": -0.88}, {"atom": "Al143", "bonds_angstrom": {"O105": 1.723, "O162": 1.746, "O238": 1.783, "O184": 1.806}, "bond_angles_degrees": [85.5, 94.9, 107.0, 110.3, 118.0, 131.8], "iao_charge": 1.31, "iao_charge_in_the_clean_stack": 1.32}], "new_bonds_angstrom": {"In97–O112": 2.21, "Al143–O184": 1.81}, "broken_bonds_angstrom": {"P94–In97": 3.37, "In99–O184": 3.08, "O112–Al143": 2.78}, "largest_move_of_a_host_atom_angstrom": {"within 5 Å": 0.6, "beyond": 1.04}, "localised_orbitals": [{"eV": 2.22, "spin": "both", "filling": 0.0, "share_on_the_near_atoms": 0.56, "largest_shares": {"In102": 0.24, "P93": 0.05, "In85": 0.04, "In86": 0.04}}], "included_correction_for_periodic_images_eV": 0.06}], "passivated_in_HSE06": [{"charge": "0", "net_spin_moment_mu_B": 0, "atoms": [{"atom": "O263", "bonds_angstrom": {"H264": 0.965, "In102": 2.174, "In99": 2.265}, "bond_angles_degrees": [93.5, 105.7, 142.2], "iao_charge": -0.78}, {"atom": "H264", "bonds_angstrom": {"O263": 0.965}, "iao_charge": 0.37}, {"atom": "In102", "bonds_angstrom": {"O263": 2.174, "O108": 2.175, "P94": 2.495, "P93": 2.573}, "bond_angles_degrees": [92.7, 102.0, 102.4, 114.5, 123.0, 123.2], "iao_charge": 0.81, "iao_charge_in_the_clean_stack": 0.58}, {"atom": "P94", "bonds_angstrom": {"In102": 2.495, "In86": 2.527, "In81": 2.538}, "bond_angles_degrees": [98.3, 101.3, 103.7], "iao_charge": -0.4, "iao_charge_in_the_clean_stack": -0.35}, {"atom": "In97", "bonds_angstrom": {"O109": 2.052, "O107": 2.089, "O112": 2.206, "P91": 2.552}, "bond_angles_degrees": [81.1, 95.4, 104.3, 113.8, 119.3, 139.7], "iao_charge": 1.03, "iao_charge_in_the_clean_stack": 0.86}, {"atom": "In99", "bonds_angstrom": {"O105": 2.202, "O111": 2.235, "O263": 2.265, "P89": 2.515, "P96": 2.716}, "iao_charge": 0.94, "iao_charge_in_the_clean_stack": 1.0}, {"atom": "O184", "bonds_angstrom": {"Al202": 1.722, "Al143": 1.788, "Al207": 1.845}, "bond_angles_degrees": [88.5, 128.1, 135.3], "iao_charge": -0.91, "iao_charge_in_the_clean_stack": -0.9}, {"atom": "O112", "bonds_angstrom": {"Al180": 1.783, "In100": 2.135, "In97": 2.206}, "bond_angles_degrees": [105.5, 119.8, 130.0], "iao_charge": -0.86, "iao_charge_in_the_clean_stack": -0.88}], "new_bonds_angstrom": {"In97–O112": 2.21, "In99–O263": 2.26, "In102–O263": 2.17, "Al143–O184": 1.79, "O263–H264": 0.96}, "broken_bonds_angstrom": {"P94–In97": 3.45, "In99–O184": 3.12, "O112–Al143": 2.91}, "largest_move_of_a_host_atom_angstrom": {"within 5 Å": 1.08, "beyond": 0.36}, "included_correction_for_periodic_images_eV": -0.01, "near_atoms_angstrom": {"O263": [0.28, 0.65, 0.0], "H264": [0.72, 0.27, 0.78], "In102": [-1.0, -0.92, -0.78], "In99": [2.07, 1.94, -0.53], "O111": [2.66, 0.82, 1.31], "O231": [1.51, -1.31, 2.37], "O108": [-2.07, -2.32, 0.49], "P94": [0.63, -2.39, -1.95], "P93": [-2.51, 0.77, -2.01], "O182": [-1.33, -0.69, 3.03], "Al147": [0.37, -0.53, 3.53], "Al145": [3.07, -0.88, 1.65], "Al241": [-1.9, -2.34, 2.31], "O107": [3.51, -1.88, 0.26], "In81": [1.87, -0.81, -3.5], "O155": [1.01, 1.12, 3.77], "Al202": [2.41, 1.7, 2.81], "P96": [0.52, 3.63, -1.99], "P89": [3.5, 0.69, -2.18], "O184": [1.86, 3.25, 2.29], "O109": [1.75, -3.96, 1.67], "In97": [3.01, -3.9, 0.05], "O105": [3.19, 3.81, -0.21], "In86": [-0.97, -3.51, -3.56], "In101": [-3.79, -3.44, -0.18], "Al143": [2.74, 4.46, 1.3], "Al207": [0.92, 4.63, 3.06], "P91": [3.32, -5.03, -2.22], "In100": [4.7, 5.09, -0.99], "O112": [4.64, -5.28, 0.58], "Al180": [-5.88, -4.74, 1.69]}}], "hydrogen's_vibrations_in_r²SCAN": {"charge": "0", "stretches_with_only_that_bond's_atoms_moving_per_cm": [{"bond": "O263–H264", "length_angstrom": 0.968, "with_H": {"harmonic": 3695, "anharmonic_fundamental": 3510}, "with_D": {"harmonic": 2690, "anharmonic_fundamental": 2591}}]}, "higher_forms_with_the_passivant": {"charge 0": {"HSE06": [{"eV_higher": 0.17, "net_spin_moment_mu_B": 0, "new_bonds_angstrom": {"In99–O263": 2.42, "In102–O263": 2.12, "O263–H264": 0.97}}], "r²SCAN": [{"eV_higher": 0.03, "net_spin_moment_mu_B": 0, "new_bonds_angstrom": {"In97–O112": 2.21, "In99–O263": 2.26, "In102–O263": 2.21, "Al143–O184": 1.8, "O263–H264": 0.97}, "broken_bonds_angstrom": {"P94–In97": 3.39, "In99–O184": 3.04, "O112–Al143": 2.86}}, {"eV_higher": 0.16, "net_spin_moment_mu_B": 0, "new_bonds_angstrom": {"In99–O263": 2.4, "In102–O263": 2.14, "O263–H264": 0.97}}]}}, "run_times": ["r²SCAN relaxation in our DFT code, 9 runs (261 to 262 atoms): 101 to 369 s each on 16 vCPUs (AMD EPYC).", "search of the defect's forms with the learned potential PET-MAD, 3 runs (261 to 263 atoms): 143 to 362 s each on 16 vCPUs (AMD EPYC, Intel Xeon).", "r²SCAN single point with a search for lower states in our DFT code, 4 runs (261 to 262 atoms): 168 to 604 s each on 16 vCPUs (AMD EPYC).", "r²SCAN rough single points on the proposed forms in our DFT code, 3 runs (261 to 263 atoms): 129 to 329 s each on 16 vCPUs (AMD EPYC, Intel Xeon, Intel Xeon 6975P-C).", "HSE06 relaxation in our DFT code (262 atoms): 233 s on 32 vCPUs (AMD EPYC).", "HSE06 single point with a search for lower states in our DFT code, 2 runs (261 to 262 atoms): 45 to 54 s each on one H200.", "HSE06 relaxation in our DFT code, 3 runs (261 atoms): 19 to 36 s each on one H200.", "HSE06 relaxation in our DFT code, 4 runs (261 to 263 atoms): 19 to 31 s each on one H100.", "HSE06 single point with a search for lower states in our DFT code, 3 runs (261 to 263 atoms): 44 to 91 s each on one H100.", "HISS single point with a search for lower states in our DFT code, 3 runs (261 to 262 atoms): 61 to 99 s each on one H200.", "HISS single point with a search for lower states in our DFT code, 2 runs (261 to 263 atoms): 60 to 73 s each on one H100.", "TASK single point with a search for lower states in our DFT code, 4 runs (261 to 262 atoms): 163 to 592 s each on 16 vCPUs (AMD EPYC).", "r²SCAN relaxation in our DFT code, 9 runs (262 to 263 atoms): 13 to 16 s each on one H100.", "relaxations with a learned potential, and not DFT, 2 runs (263 atoms): 9 to 22 s each on one shared H100.", "r²SCAN single point with a search for lower states in our DFT code (263 atoms): 14 s on one H100.", "r²SCAN displacements of hydrogen in our DFT code (263 atoms): 544 s on 16 vCPUs (Intel Xeon 6975P-C)."]}